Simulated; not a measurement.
{"formula": "C13H9BF2N2O", "space_group": "Cc", "property": "band gap", "method": {"name": "HSE06, without phonons or spin–orbit coupling, but for the values that name the coupling", "program": "dft", "known_error": ""}, "notes": ["HSE06's band edges were sought on its k-mesh, at points where the ground state's bands lie at or near their edges, and where its own levels pointed to a narrower gap. So a place that symmetry doesn't fix is usually taken from those bands, and is only rough.", "Coordinates of k are in the reciprocal axes of the conventional cell."], "values": {"band_gap_eV": 2.34, "gap_type": "direct", "valence_top_at": "near k = (0, 0.54, 0)", "conduction_bottom_at": "near k = (0, 0.54, 0)", "least_direct_gap_eV": 2.34, "band_gap_with_spin_orbit_eV": 2.34}, "structure": {"cell": {"a": 16.479, "b": 9.824, "c": 7.192, "beta": 111.57}, "sites": [["C", "4a", 0, 0.0225, 0], ["C", "4a", 0.0378, 0.1027, 0.5855], ["C", "4a", 0.1215, 0.075, 0.7192], ["C", "4a", 0.1331, 0.0658, 0.2162], ["C", "4a", 0.2275, 0.3402, 0.6138], ["C", "4a", 0.2602, 0.4614, 0.6955], ["C", "4a", 0.3253, 0.2501, 0.1425], ["C", "4a", 0.3426, 0.1119, 0.138], ["C", "4a", 0.3536, 0.4492, 0.7667], ["C", "4a", 0.3695, 0.3183, 0.7217], ["C", "4a", 0.3974, 0.3089, 0.2959], ["C", "4a", 0.4174, 0.4455, 0.3563], ["C", "4a", 0.4245, 0.0884, 0.2868], ["H", "4a", 0.0063, 0.2008, 0.5565], ["H", "4a", 0.1676, 0.1471, 0.8132], ["H", "4a", 0.1624, 0.3018, 0.5404], ["H", "4a", 0.1891, 0.1271, 0.3004], ["H", "4a", 0.2223, 0.4523, 0.2078], ["H", "4a", 0.2687, 0.3041, 0.0449], ["H", "4a", 0.3022, 0.0356, 0.0391], ["H", "4a", 0.4283, 0.2637, 0.7369], ["H", "4a", 0.462, -0.0045, 0.3269], ["B", "4a", 0.047, 0.2777, 0.0486], ["O", "4a", 0.2941, 0.2518, 0.6281], ["N", "4a", 0.0609, 0.1239, 0.0856], ["N", "4a", 0.4571, 0.2057, 0.3809], ["F", "4a", 0.0479, 0.3421, 0.224], ["F", "4a", 0.1119, 0.3337, -0.0079]], "relaxed_in": "r²SCAN+rVV10", "starting_structure": "a measured one from the Crystallography Open Database"}, "ground_state": {"method": "r²SCAN+rVV10", "program": "dft", "energy_above_hull_meV_per_atom": 270, "band_gap_eV": 1.85, "magnetic_order": "none"}, "notes_on_the_results": {"notes": ["Spin–orbit coupling doesn't change the gap in r²SCAN on this structure, and so is taken not to change HSE06's.", "The remaining notes are on the crystal's structure and ground state.", "Its volume ends 5% smaller than in the measured structure from which it began. The calculation leaves out thermal and zero-point expansion."]}, "run_times": {"this_property": ["HSE06 single point with band energies (56 atoms, 30 k-points, bands at 6 k-points): 37 s on 32 vCPUs (AMD EPYC).", "r²SCAN single point, 2 runs (56 atoms): 7 s (24 k-points) and 19 s (72 k-points) on 16 vCPUs (AMD EPYC).", "r²SCAN single point with band energies, 2 runs (56 atoms, 24 k-points): 13 s (bands at 21 k-points) and 25 s (bands at 71 k-points) on 16 vCPUs (AMD EPYC).", "r²SCAN+SOC single point with band energies (56 atoms, 24 k-points, with a search for the band edges over many further k-points): 81 s on 16 vCPUs (AMD EPYC).", "Together these used 58 vCPU-minutes.", "Of these, the runs added for a study of the band edges with spin–orbit coupling (methods run: r²SCAN, r²SCAN+SOC) used 39 vCPU-minutes.", "A calculation may also rest on runs that weren't added for it."]}}